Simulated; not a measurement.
{"formula": "Ti2Pd4Cu3", "space_group": "C2/m", "property": "orbital make-up of the electronic states", "method": {"name": "r²SCAN, with Löwdin's projections of the states", "program": "our DFT code", "known_error": "In our tests on 61 crystals, our DFT code and VASP agreed within 0.05 eV on a centre and 1 point on a share nine times in ten, but another choice of orbitals often changes a share by 10 to 60% of itself, and typically moves a centre by 0.1 eV, or by 0.3 for an early metal's d and 0.7 for a metal's p."}, "notes": ["Our DFT code projects the states on free atoms' orbitals, made orthogonal by Löwdin's method, and our own script averages over energy, so counts and shares are approximate.", "A shell's centre is the mean energy of the middle 80% of its filled states, over all its element's atoms, and its marks are the means around their 10% and 90% points. Its count includes its share of the bonds, so a formally empty shell has one too.", "Energies are from the Fermi level, and states are counted down to −12 eV, or −17 for Ti 3d. A shell may have gaps between its marks, so its centre is a mean and needn't be a level. Weight in a distant band can pull a mark far out, and the centre too.", "Densities of states are of both spins, and are converged to about 5%, except beside narrow peaks and in dips. Those at the Fermi level are averaged over about 0.1 eV, so beside a steep edge they take in its tail.", "The rest of the states lies in shells that aren't named, such as most elements' outer s, or in no orbital, as between the atoms. Most metals' empty p shells aren't projected on, so their neighbours' counts and shares take in part of that weight."], "values": {"filled_shells": {"Ti 3d": {"electrons_per_atom": 2.8, "centre_eV": -2.32, "lower_mark_eV": -5.0, "upper_mark_eV": -0.2}, "Pd 4d": {"electrons_per_atom": 9.3, "centre_eV": -3.56, "lower_mark_eV": -5.2, "upper_mark_eV": -1.7}, "Cu 3d": {"electrons_per_atom": 9.7, "centre_eV": -2.86, "lower_mark_eV": -4.4, "upper_mark_eV": -1.7}}, "states_at_the_fermi_level_per_eV_per_atom": 0.56, "mean_states_per_eV_per_atom_in_ranges_from_the_fermi_level": {"−1.5 to 0 eV": 0.6, "−0.3 to 0 eV": 0.58, "0 to 0.3 eV": 0.52, "0 to 1.5 eV": 0.76}, "shares_at_the_fermi_level_percent": {"Ti 3d": 47, "Pd 4d": 15, "Cu 3d": 7, "the rest": 30}, "states_at_the_fermi_level_per_eV_per_atom_of_its_element": {"Ti 3d": 1.19, "Pd 4d": 0.19, "Cu 3d": 0.11}}, "structure": {"cell": {"a": 8.389, "b": 3.831, "c": 8.06, "beta": 106}, "sites": [["Ti", "4i", 0.3278, 0, 0.773], ["Pd", "4i", 0.0116, 0, 0.3341], ["Pd", "4i", 0.336, 0, 0.1112], ["Cu", "2a", 0, 0, 0], ["Cu", "4i", 0.3373, 0, 0.4495]], "relaxed_in": "r²SCAN", "starting_structure": "a calculated one from the Alexandria database"}, "ground_state": {"method": "r²SCAN", "program": "our DFT code", "energy_above_hull_meV_per_atom": 36, "magnetic_order": "none"}, "notes_on_the_results": {"notes": ["Within 1.5 eV of the Fermi level the density of states, per eV and atom and averaged over about 0.1 eV, is highest (1.70) at +1.45 eV. Within 1.5 eV of the Fermi level it is lowest (0.27) at +0.60 eV."]}, "run_times": {"this_property": ["Our DFT code, r²SCAN single point with density of states (9 atoms, 500 k-points, 3,249-point k-mesh for the density of states): 52 s on 16 vCPUs (AMD EPYC)."]}}